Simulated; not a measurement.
{"formula": "BaMgSn2", "space_group": "Pnma", "property": "optical response and colour of a metal", "method": {"name": "r²SCAN", "program": "dft", "known_error": "In our tests on 21 metals, its reflectance near 633 nm missed the measured one by 4 percentage points in the median, but by 19 to 28 in copper, TiN and AuAl₂, and in an earlier test by 38 in VN."}, "notes": ["The spectrum is that of independent particles, without local fields or spin–orbit coupling. The free electrons' damping isn't calculated, but taken as 0.1 eV. The transitions between bands are smeared by 0.1 eV, and their lifetimes, which would smooth peaks and dips, are left out.", "A reflectance is a flat surface's at normal incidence, and the colour is that of its mirror reflection in daylight. They and ε are means over polarisations. The film is free-standing and has that mean ε, and the sunlight is AM1.5G. The sphere is far smaller than the wavelength, and a value for a range is a mean over photon energy.", "The lowest plasmon is taken as the first energy at which ε₁ rises through zero with an ε₂ under 2, or under 5 if that zero is sharp. The strongest peak of energy loss can lie far higher. Over 8 eV ε₁ often grazes zero, so the plasmon can be many eV wide, and another zero could have counted. Its energy hasn't been tested against measurement."], "structure": {"cell": {"a": 8.541, "b": 4.733, "c": 12.586}, "sites": [["Ba", "4c", 0.1415, 0.25, 0.1305], ["Mg", "4c", 0.0192, 0.25, 0.6416], ["Sn", "4c", 0.1637, 0.25, 0.4317], ["Sn", "4c", 0.1709, 0.25, 0.8433]], "relaxed_in": "r²SCAN", "starting_structure": "a calculated one from the Alexandria database"}, "values": {"unscreened_plasma_energy_of_free_electrons_eV": 1.56, "least_unscreened_plasma_energy_over_polarisations_eV": 0.86, "polarisation_of_plasmon_and_onset": "along b", "lowest_plasmon_eV": 10.9, "interband_onset_eV": null, "reflectance_percent": {"450 nm": 56, "550 nm": 54, "633 nm": 50, "650 nm": 50}, "permittivity_at_633_nm": {"ε1": 13, "ε2": 21}, "interband_ε2": {"0.5 eV": 20, "0.75 eV": 12, "1 eV": 18, "1.25 eV": 21, "1.5 eV": 17, "2 eV": 22, "3 eV": 16, "5 eV": 5.0}, "colour_CIELAB": {"L*": 78, "a*": -2, "b*": -2, "C*": 3}, "sunlight_absorbed_by_an_opaque_piece_percent": 49, "daylight_through_a_10_nm_film_percent": 18, "width_of_hyperbolic_range_eV": 0.0, "absorption_of_a_small_sphere_in_water_um2_per_um3": {"400 to 700 nm": 11, "700 to 1350 nm": 3.5}, "mean_interband_ε2_from_800_to_2500_nm": 17}, "ground_state": {"method": "r²SCAN", "program": "dft", "energy_above_hull_meV_per_atom": 52, "magnetic_order": "none"}, "notes_on_the_results": {"notes": ["The free electrons' plasma energy is 1.56 eV (1.4 along a, 2.2 along b and 0.9 along c). The plasmon is given for light polarised along b, where the crystal conducts best. That polarisation's ε₁ first rises through zero at 0.52 eV, but with an ε₂ of 41 that is too damped to count as a plasmon. The lowest zero that is sharp, or has little loss, is the plasmon at 10.90 eV.", "Up to 8 eV, the mean ε₂ of the transitions between bands has a local peak of 25 at 2.3 eV. For light polarised along b, the ε₂ of the transitions between bands is already over 1 at 0.3 eV, the lowest energy that is looked at, so no onset is given. A clear window, in which it stays under 1 just above the plasmon, is looked for only where the plasmon lies under 5 eV.", "At 633 nm, depending on the polarisation, it reflects 48% along a, 55% along b and 48% along c, a contrast of 7 points.", "The absorption of a small sphere of it in water has no strong, clear peak between 0.5 and 5 eV, but rises to 108 μm² per μm³ by 5 eV. The sphere's plasmon needs ε₁ near −3.5 and a small ε₂.", "From 2.26 eV to 2.71 eV, ε₁ is negative for one polarisation and positive for another, and that is the widest of several such stretches. But to count as hyperbolic it has to be larger in size than ε₂ in both, and no such range is 0.05 eV wide. Within that stretch it comes nearest at 2.48 eV, where ε is 0.65 + 27i along a, −3.8 + 23i along b and 4.0 + 23i along c."]}, "run_times": {"this_property": ["r²SCAN single point with independent-particle optics (16 atoms, 120 k-points, 30-point k-mesh for the optics, 254 bands, k·p interpolation between the k-points): 52 s on 16 vCPUs (AMD EPYC)."]}}